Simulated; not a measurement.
{"formula": "Mg2Co3Cu", "space_group": "R-3m", "property": "magnetic moments under pressure", "method": {"name": "r²SCAN, from cells of slightly less and more volume with the shape and atoms relaxed, at 0 K", "program": "dft", "known_error": "In our tests of r²SCAN on three strongly magnetic metals, the net moment's fall with pressure was within 12% of the measured one in two of them, but three times too small in YFe₂, and in 29 crystals whose d ln m/d ln V was 1 or more, another meta-GGA found no magnetic order in half, and typically differed by a factor of two in the rest."}, "notes": ["The remaining notes are on the crystal's structure and ground state.", "r²SCAN puts the magnetic metals Cr, Fe and Co too low in energy beside many of their compounds, so one that has been made can seem unstable, most of all where that element is among its competing phases.", "r²SCAN can give a metal moments that are too large, or that the real one lacks, and can choose the wrong order."], "caution": "The crystal's structure or ground state is in some doubt; see the notes after the results.", "structure": {"cell": {"a": 4.754, "c": 12.382}, "sites": [["Mg", "6c", 0, 0, 0.3762], ["Co", "9d", 0.5, 0, 0.5], ["Cu", "3a", 0, 0, 0]], "relaxed_in": "r²SCAN", "starting_structure": "a calculated one from the Alexandria database"}, "values": {"log_moment_slope_with_log_volume": 0.92, "hydrostatic_bulk_modulus_GPa": 110}, "ground_state": {"method": "r²SCAN", "program": "dft", "energy_above_hull_meV_per_atom": 71, "magnetic_order": "ferromagnetic", "kind_of_order_is_decided_in_this_method": false}, "notes_on_the_results": {"notes": ["With 2% less and more volume (steps of 0.02 in ln V), and the shape and atoms relaxed, in the same magnetic order, the pressure changes by +2.30 and −2.11 GPa, which is a bulk modulus of 110 GPa. Each 1% of volume changes a by 0.28% and c by 0.43%.", "The integral of the spin density's size, which is 1.02 μB per atom, changes by −1.94% when squeezed and by +1.74% when stretched, so d ln m/d ln V is 0.92. The net moment changes by −0.106 and +0.097 μB per formula unit.", "The remaining notes are on the crystal's structure and ground state.", "The magnetic order is undecided, since the lowest states are too close to rank with confidence."]}, "run_times": {"this_property": ["r²SCAN relaxation in a fixed cell, 5 runs (6 atoms, 11×11×11 k-mesh, spin-polarised): from 9 s (1 step) to 20 s (3 steps) on 16 vCPUs (AMD EPYC), summing to 70 s."]}}